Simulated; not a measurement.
{"formula": "LiRaRhF6", "space_group": "P312", "property": "refractive index and optical absorption", "method": {"name": "r²SCAN by independent particles, moved to HSE06's gap, without excitons, local fields, phonons or spin–orbit coupling", "program": "dft", "known_error": "In our tests on 54 crystals with direct gaps over 1.2 eV, it missed the refractive index measured below the gap by 3% on average, while Abbe numbers were about a quarter too high, and absorption near the edge was often only half the measured."}, "notes": ["If this gap lies between the filled and the empty d levels of Rh, excitations within that shell can absorb light far below it.", "The onsets share the error of HSE06's gap. In our tests on 13 compounds of Ru, Rh or Os without moments, to which it gave under 2.3 eV, HSE06's gap was always wider than the measured one, by 0.35 eV on average.", "Coordinates of k are in the reciprocal axes of the conventional cell.", "The remaining notes are on the crystal's structure and ground state.", "Nearly all the compounds of Ra from which the hull is built are copies of like elements' compounds, so a missing competing phase is likelier than usual.", "In our tests on compounds of Rh, Ir, Pd, Pt or Au with oxygen or a halogen, the gap in r²SCAN was typically 30 to 50% narrower than HSE06's, which may itself be too wide.", "With spin–orbit coupling a gap in r²SCAN is usually too narrow, so it needn't be nearer the real one than the gap without."], "caution": "Some of these results are doubtful; see the notes after them.", "values": {"refractive_index_at_long_wavelengths": 1.55, "electronic_permittivity": 2.39, "refractive_index_at_589_nm": 1.56, "birefringence_at_long_wavelengths": 0.004, "birefringence_at_589_nm": 0.005, "abbe_number": 59, "onset_of_direct_absorption_at_1_per_μm_eV": 4.61, "onset_above_band_gap_eV": 0.03, "onset_of_direct_absorption_at_10_per_μm_eV": 7.69, "direct_absorption_at_589_nm_per_μm": 0, "efficiency_of_an_ideal_solar_cell_0.5_μm_thick_by_direct_absorption_percent": 0.0}, "structure": {"cell": {"a": 5.327, "c": 5.818}, "sites": [["Li", "1a", 0, 0, 0], ["Ra", "1d", "1/3", "2/3", 0.5], ["Rh", "1e", "2/3", "1/3", 0], ["F", "6l", 0.344, 0.0425, 0.8076]], "relaxed_in": "r²SCAN", "starting_structure": "a guess, made by putting other elements into another crystal's structure, with its cell estimated from like compounds, by learned potentials and a fit to DFT's volumes"}, "ground_state": {"method": "r²SCAN", "program": "dft", "energy_above_hull_meV_per_atom": 0, "magnetic_order": "none"}, "notes_on_the_results": {"notes": ["Every transition is moved up by 1.89 eV, which makes the least direct gap 4.60 eV, as in HSE06. The band gap in HSE06 is 4.58 eV, and without phonons nothing is absorbed between the two.", "The transition across r²SCAN's least direct gap, at a point near k = (0.34, 0.31, 0.26), is forbidden or nearly so: its Kane energy 2|p|²/m is under 0.01 eV. No transition at that point up to 3.0 eV higher has a mean Kane energy of 1 eV.", "The polarisations' onsets lie close together: their spread, from where one reaches 1 per μm to where all do, is 0.04 eV.", "Up to 12 eV, the mean ε₂, smoothed by 0.1 eV, has peaks of 0.23 at 4.8 eV, 3.2 at 8.3 eV and 5.5 at 9.1 eV.", "Spin–orbit coupling, which is left out, narrows the least direct gap by 0.13 eV, and may move the onsets by as much."]}, "run_times": {"this_property": ["HSE06 single point with band energies (9 atoms, 81 k-points, bands at 7 k-points): 36 s on 16 vCPUs (Intel Xeon).", "r²SCAN single point with independent-particle optics, 2 runs (9 atoms, 150 k-points): 11 s (1 k-point for the optics, 26 empty bands) and 7.5 min (40 empty bands, k·p interpolation between the k-points) on 4 vCPUs (AMD EPYC).", "Together these used 40 vCPU-minutes."]}}